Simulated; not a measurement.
{"formula": "Ag6OF4", "space_group": "Cc", "property": "spin–orbit splittings at the band edges", "method": {"name": "r²SCAN with spin–orbit coupling", "program": "dft", "known_error": "In our tests on 11 semiconductors with no atom heavier than tellurium, r²SCAN's split-off energies were typically 5% under the measured ones (in Carrier and Wei, arXiv:cond-mat/0403409), while its gaps are usually too narrow, and its spin splittings have had only one test against measurement (Sakano et al., arXiv:1205.3005)."}, "notes": ["The bands, and so the gap, were made self-consistent with spin–orbit coupling, with no atom moved.", "Coordinates of k are in the reciprocal axes of the conventional cell.", "The remaining notes are on the crystal's structure and ground state.", "r²SCAN puts Cu's and Ag's filled d levels too high, so such a compound's gap is typically 1 to 2 eV too narrow, and can close."], "caution": "Some of these results are doubtful; see the notes after them.", "structure": {"cell": {"a": 10.208, "b": 6.476, "c": 10.427, "beta": 102.3}, "sites": [["Ag", "4a", 0, 0.0211, 0], ["Ag", "4a", 0.0783, 0.224, 0.7923], ["Ag", "4a", 0.0914, 0.3984, 0.5422], ["Ag", "4a", 0.1995, 0.1839, 0.3449], ["Ag", "4a", 0.3338, 0.1628, 0.0937], ["Ag", "4a", 0.4165, 0.2813, 0.7813], ["O", "4a", 0.4251, 0.4419, 0.1815], ["F", "4a", 0.1135, 0.2826, 0.1319], ["F", "4a", 0.2232, 0.4244, 0.896], ["F", "4a", 0.2711, 0.1613, 0.5775], ["F", "4a", 0.4061, 0.0185, 0.3689]], "relaxed_in": "r²SCAN", "starting_structure": "a calculated one from the Alexandria database"}, "values": {"r²SCAN_gap_without_the_coupling_eV": 0.29, "r²SCAN_gap_with_the_coupling_eV": 0.26, "valence_top_at": "near k = (1, 0.17, 0)", "conduction_bottom_at": "near k = (0, 0.02, 0)", "valence_spin_splitting_meV": 45, "valence_spin_splitting_coefficient_α_eV_Å": 0.2, "conduction_spin_splitting_meV": 11, "conduction_spin_splitting_coefficient_α_eV_Å": 0.27}, "ground_state": {"method": "r²SCAN", "program": "dft", "energy_above_hull_meV_per_atom": 58, "magnetic_order": "none"}, "notes_on_the_results": {"notes": ["r²SCAN's gap with the coupling, 0.26 eV, is well under HSE06's with spin–orbit coupling, 1.02, which can make the spin splittings many times too large.", "Without the coupling, neither edge is a threefold level that lies clear of the other bands, so no split-off energy is given.", "Spins at the valence edge: the band's two branches lie 45 meV apart. The edge lies 0.162 Å⁻¹ from the zone-boundary point k = (1, 0, 0), where time reversal makes them meet, and 22 meV higher than the band there. Near that point they part by 2αk, with a linear coefficient α of 0.20 eV Å along [0 1 0], 0.06 along [1 0 1], and next to nothing at right angles to both. The spins keep mostly to one axis, along [2 0 1]. Their component along it makes up 92% of their squared length, with each direction of k weighted by its splitting squared. Rashba's pattern makes up 75% of the spins' squared length, with the same weights.", "Spins at the conduction edge: the band's two branches lie 11 meV apart. The edge lies 0.020 Å⁻¹ from Γ, where time reversal makes them meet, and 2.8 meV lower than the band there. Near Γ they part by 2αk, with a linear coefficient α of 0.27 eV Å along [0 1 0], 0.15 along [1 0 −3], and next to nothing at right angles to both. The spins circle round the point at right angles to k, in Rashba's pattern. Their component along any one axis makes up at most 76% of their squared length, with each direction of k weighted by its splitting squared. Rashba's pattern makes up 89% of the spins' squared length, with the same weights."]}, "run_times": {"this_property": ["r²SCAN+SOC single point with band energies (22 atoms, 50 k-points, with a search for the band edges over many further k-points): 1.8 min on 16 vCPUs (AMD EPYC)."]}}